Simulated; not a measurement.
{"formula": "Li3Ba2TaN4", "space_group": "C2/c", "property": "Seebeck coefficient against doping and temperature", "of": {"carriers": "electrons"}, "method": {"name": "Boltzmann equation at a constant relaxation time, on HSE06's bands with spin–orbit coupling, as our own script fitted them to its levels and r²SCAN's", "program": "The DFT code and BoltzTraP2 26.3.1", "known_error": "In our only tests with gaps over 1 eV in r²SCAN, on three oxides and TiCoSb, whose gaps reach 2.2 eV, it fell short of all 14 measured coefficients, typically by a third. Our checks add no k-points between the lines that a note describes, so a value can occasionally be off by several times what they show, above all where many bands cross near an edge, as in a supercell."}, "notes": ["Each mass is that of one parabolic band with as many electrons and the same conductivity or Seebeck coefficient.", "The values without an axis are for grains of all orientations side by side. In so low a symmetry the axes are the conductivity's principal ones, which are found anew at each doping and temperature.", "While one sign of carrier conducts, the coefficient depends on how the relaxation time changes with energy, and not on its length. The second set of values has scattering in proportion to the density of states, which in doped crystals missed measurements by more, nearly always falling short, and sometimes had the wrong sign.", "The highest power factor is sought among the dopings of 10¹⁷ to 10²¹ per cm³ that give the coefficient the carriers' own sign, and leave the Fermi level within 0.5 eV of the gap.", "Doping only moves the Fermi level in the static crystal's bands, which is crude at 10²¹ per cm³. Phonon drag and polarons are left out, and whether the crystal can be so doped or so heated isn't calculated.", "The remaining notes are on the crystal's structure and ground state.", "The gap in r²SCAN is typically 20 to 30% too narrow, by our tests."], "structure": {"cell": {"a": 11.253, "b": 5.655, "c": 11.063, "beta": 118.79}, "sites": [["Li", "4e", 0, 0.1142, 0.25], ["Li", "8f", 0.1788, 0.2103, 0.5451], ["Ba", "8f", 0.1514, 0.2794, 0.1107], ["Ta", "4e", 0, 0.6345, 0.25], ["N", "8f", 0.078, 0.1631, 0.6629], ["N", "8f", 0.1373, 0.4276, 0.387]], "relaxed_in": "r²SCAN", "starting_structure": "a calculated one from the Materials Project"}, "values": {"net_doping_per_cm3": [1e+18, 1e+19, 1e+20, 1e+21], "seebeck_coefficient_microvolt_per_K": {"300 K": [-631, -434, -241, -76], "600 K": [-712, -513, -316, null], "900 K": [-754, -555, -358, null]}, "seebeck_coefficient_with_scattering_by_density_of_states_microvolt_per_K": {"300 K": [-579, -382, null, -64], "600 K": [-677, -478, -284, -112], "900 K": [-727, -528, -332, -146]}, "seebeck_coefficient_by_axis_microvolt_per_K": {"best conducting": {"300 K": [null, null, null, null], "600 K": [null, null, null, null], "900 K": [null, null, null, null]}, "second": {"300 K": [-620, -422, null, null], "600 K": [null, null, null, null], "900 K": [-745, -547, -349, null]}, "third": {"300 K": [null, null, null, null], "600 K": [null, null, null, null], "900 K": [null, null, null, null]}}, "conductivity_over_relaxation_time_1e18_per_ohm_m_s": {"300 K": [null, null, null, null], "600 K": [null, null, null, null], "900 K": [null, null, null, null]}, "conductivity_over_relaxation_time_by_axis_1e18_per_ohm_m_s": {"best conducting": {"300 K": [null, null, null, null], "600 K": [null, null, null, null], "900 K": [null, null, null, null]}, "second": {"300 K": [0.028, 0.28, null, null], "600 K": [null, null, null, null], "900 K": [0.018, 0.18, 1.8, null]}, "third": {"300 K": [null, null, null, null], "600 K": [null, null, null, null], "900 K": [null, null, null, null]}}, "fermi_level_above_the_conduction_band_bottom_eV": {"300 K": [-0.13, -0.07, 0.0, 0.11], "600 K": [-0.31, -0.19, -0.07, 0.09], "900 K": [-0.51, -0.33, -0.15, 0.06]}, "conductivity_mass_in_electron_masses": {"300 K": [null, null, null, null], "600 K": [null, null, null, null], "900 K": [null, null, null, null]}, "seebeck_mass_in_electron_masses": {"300 K": [null, null, 2.9, 2.6], "600 K": [2.7, 2.7, 2.7, null], "900 K": [2.5, 2.5, 2.5, null]}, "highest_power_factor_over_relaxation_time_1e10_W_per_m_K2_s": {"300 K": null, "600 K": null, "900 K": null}, "doping_at_that_power_factor_per_cm3": {"300 K": null, "600 K": null, "900 K": null}, "seebeck_coefficient_at_that_power_factor_microvolt_per_K": {"300 K": null, "600 K": null, "900 K": null}, "gap_of_these_bands_eV": 3.42}, "ground_state": {"method": "r²SCAN", "program": "dft", "energy_above_hull_meV_per_atom": 0, "magnetic_order": "none"}, "notes_on_the_results": {"notes": ["The bands are r²SCAN's, corrected by a fit to HSE06's own levels at 36 k-points. Near the edges the fit misses a point that is left out of it by about 6 meV, on average.", "The bands have a gap of 3.42 eV.", "Within 0.3 eV of their bottom, the conduction bands have minima at a point near k = (0.18, 0.26, 0.13) (4 valleys). Here k is in the reciprocal axes of the conventional cell. Valleys with a barrier of under 15 meV between them count as one. Where two bands cross, the interpolation can make the crossing look like a valley.", "The sums count the calculated bands' states within 1.2 eV of the band edges, with BoltzTraP2's limit on the Fermi function's argument (fd._FD_XMAX) set to 60. For the second set, our script finds the mean squared velocity at each energy in bins of 0.005 meV, on up to eight randomly shifted k-meshes.", "BoltzTraP2 interpolated the bands from 3,309 k-points that symmetry leaves distinct, and misses further points near the edges by about 1 meV. The crystal's lattice planes lie up to 9.7 Å apart, so each k-point near a band edge was put on a line of 16 across the zone, at right angles to those planes. As a check, the sums were repeated with lines of half as many, and with a Fourier series that is smoother from one line to the next, each time with other random shifts. That changes the given tables of Seebeck coefficients and conductivities by 5% or less, with a coefficient's size taken as at least 86 μV/K and at most 500. Any that it changes by over 5%, or doesn't give, is null, as is an axis's coefficient wherever its conductivity is. So is any mass or power factor that rests on one, or itself changes by over 10%, or whose best doping isn't settled."]}, "run_times": {"this_property": ["r²SCAN+SOC single point with band energies, 8 runs (20 atoms, 30 k-points): from 9 s (bands at 13 k-points) to 2.9 min (bands at 87 k-points) on 16 vCPUs, summing to 7.1 min.", "Gaussian-process model of a hybrid's correction to the bands, 3 runs: 2 to 3 s each on 4 vCPUs (AMD EPYC), summing to 7 s.", "HSE06+SOC single point with band energies, 2 runs (20 atoms, 15 k-points, light settings): 71 s (bands at 12 k-points) and 4.0 min (bands at 18 k-points) on 16 vCPUs.", "r²SCAN+SOC single point with band energies, 27 runs (20 atoms, 30 k-points): from 44 s (bands at 109 k-points) to 3.0 min (bands at 108 k-points) on 16 vCPUs (Intel Xeon), summing to 51 min.", "BoltzTraP2, band interpolation and Boltzmann transport, 3 runs (20 atoms, 15 bands): from 26 s (1,665 irreducible k-points) to 66 s (3,309 irreducible k-points) on 4 vCPUs, summing to 2.5 min.", "BoltzTraP2, band interpolation and search for valleys (20 atoms, 15 bands, 379 irreducible k-points): 3 s on 4 vCPUs (Intel Xeon).", "Together these used 17 vCPU-hours."]}}